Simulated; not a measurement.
{"formula": "V6IrGa", "space_group": "Amm2", "property": "orbital make-up of the electronic states", "method": {"name": "r²SCAN, with Löwdin's projections of the states", "program": "our DFT code", "known_error": "In our tests on 61 crystals, our DFT code and VASP agreed within 0.05 eV on a centre and 1 point on a share nine times in ten, but another choice of orbitals often changes a share by 10 to 60% of itself, and typically moves a centre by 0.1 eV, or by 0.3 for an early metal's d and 0.7 for a metal's p."}, "notes": ["Our DFT code projects the states on free atoms' orbitals, made orthogonal by Löwdin's method, and our own script averages over energy, so counts and shares are approximate.", "A shell's centre is the mean energy of the middle 80% of its filled states, over all its element's atoms, and its marks are the means around their 10% and 90% points. Its count includes its share of the bonds, so a formally empty shell has one too.", "Energies are from the Fermi level, and states are counted down to −12 eV, or −17 for V 3d, Ga 4s and Ga 4p. A shell may have gaps between its marks, so its centre is a mean and needn't be a level. Weight in a distant band can pull a mark far out, and the centre too.", "Densities of states are of both spins, and are converged to about 5%, except beside narrow peaks and in dips. Those at the Fermi level are averaged over about 0.1 eV, so beside a steep edge they take in its tail.", "The rest of the states lies in shells that aren't named, such as most elements' outer s, or in no orbital, as between the atoms. Most metals' empty p shells aren't projected on, so their neighbours' counts and shares take in part of that weight.", "These states are calculated without spin–orbit coupling, which would split Ir 5d."], "caution": "The crystal's structure or ground state is in some doubt; see the notes after the results.", "values": {"filled_shells": {"V 3d": {"electrons_per_atom": 4.0, "centre_eV": -1.68, "lower_mark_eV": -4.1, "upper_mark_eV": -0.5}, "Ir 5d": {"electrons_per_atom": 7.8, "centre_eV": -4.13, "lower_mark_eV": -4.9, "upper_mark_eV": -2.3}, "Ga 4s": {"electrons_per_atom": 1.2, "centre_eV": -7.57, "lower_mark_eV": -8.8, "upper_mark_eV": -3.8}, "Ga 4p": {"electrons_per_atom": 2.8, "centre_eV": -3.22, "lower_mark_eV": -5.7, "upper_mark_eV": -0.9}}, "states_at_the_fermi_level_per_eV_per_atom": 0.37, "mean_states_per_eV_per_atom_in_ranges_from_the_fermi_level": {"−1.5 to 0 eV": 1.25, "−0.3 to 0 eV": 0.43, "0 to 0.3 eV": 0.54, "0 to 1.5 eV": 1.02}, "shares_at_the_fermi_level_percent": {"V 3d": 85, "Ir 5d": 6, "Ga 4p": 1, "the rest": 8}, "states_at_the_fermi_level_per_eV_per_atom_of_its_element": {"V 3d": 0.42, "Ir 5d": 0.17, "Ga 4s": 0.006, "Ga 4p": 0.039}}, "structure": {"cell": {"a": 4.228, "b": 5.954, "c": 8.491}, "sites": [["V", "2a", 0, 0, 0], ["V", "2b", 0.5, 0, 0.2584], ["V", "4d", 0, 0.2395, 0.2525], ["V", "4e", 0.5, 0.2424, 0.0122], ["Ir", "2a", 0, 0, 0.5094], ["Ga", "2b", 0.5, 0, 0.7645]], "relaxed_in": "r²SCAN", "starting_structure": "a calculated one from the Alexandria database"}, "ground_state": {"method": "r²SCAN", "program": "our DFT code", "energy_above_hull_meV_per_atom": 85, "magnetic_order": "none"}, "notes_on_the_results": {"notes": ["Within 1.5 eV of the Fermi level the density of states, per eV and atom and averaged over about 0.1 eV, is highest (1.91) at −1.00 eV. It stays above half of that from −1.53 to −0.33 eV, which reaches beyond those 1.5 eV. Within 1.5 eV of the Fermi level it is lowest (0.34) at −0.05 eV.", "The remaining notes are on the crystal's structure and ground state.", "Another structure of this formula, one from OQMD in space group Pm-3, lies 72 meV per atom below the crystal."]}, "run_times": {"this_property": ["Our DFT code, r²SCAN single point with density of states (8 atoms, 441 k-points, 3,136-point k-mesh for the density of states): 64 s on 16 vCPUs (Intel Xeon)."]}}